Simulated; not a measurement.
{"formula": "Sr2CaPd9", "space_group": "R-3m", "property": "orbital make-up of the electronic states", "method": {"name": "r²SCAN, with Löwdin's projections of the states", "program": "our DFT code", "known_error": "In our tests on 61 crystals, our DFT code and VASP agreed within 0.05 eV on a centre and 1 point on a share nine times in ten, but another choice of orbitals often changes a share by 10 to 60% of itself, and typically moves a centre by 0.1 eV, or by 0.3 for an early metal's d and 0.7 for a metal's p."}, "notes": ["Our DFT code projects the states on free atoms' orbitals, made orthogonal by Löwdin's method, and our own script averages over energy, so counts and shares are approximate.", "A shell's centre is the mean energy of the middle 80% of its filled states, over all its element's atoms, and its marks are the means around their 10% and 90% points. Its count includes its share of the bonds, so a formally empty shell has one too.", "Energies are from the Fermi level, and states are counted down to −12 eV. A shell may have gaps between its marks, so its centre is a mean and needn't be a level. Weight in a distant band can pull a mark far out, and the centre too.", "Densities of states are of both spins, and are converged to about 5%, except beside narrow peaks and in dips. Those at the Fermi level are averaged over about 0.1 eV, so beside a steep edge they take in its tail.", "The rest of the states lies in shells that aren't named, such as most elements' outer s, or in no orbital, as between the atoms. Most metals' empty p shells aren't projected on, so their neighbours' counts and shares take in part of that weight.", "The empty d shells of Sr and Ca are projected on for the shares, and not for the counts.", "The d shells of Sr and Ca are wide enough to take in part of the neighbours' states, so their weight at the Fermi level can be too high."], "values": {"filled_shells": {"Pd 4d": {"electrons_per_atom": 9.5, "centre_eV": -2.47, "lower_mark_eV": -4.1, "upper_mark_eV": -0.8}}, "states_at_the_fermi_level_per_eV_per_atom": 0.81, "mean_states_per_eV_per_atom_in_ranges_from_the_fermi_level": {"−1.5 to 0 eV": 1.34, "−0.3 to 0 eV": 0.81, "0 to 0.3 eV": 0.5, "0 to 1.5 eV": 0.33}, "shares_at_the_fermi_level_percent": {"Pd 4d": 89, "Sr 4d": 3, "Ca 3d": 1, "the rest": 8}, "states_at_the_fermi_level_per_eV_per_atom_of_its_element": {"Sr 4d": 0.13, "Ca 3d": 0.12, "Pd 4d": 0.95}}, "structure": {"cell": {"a": 5.41, "c": 27.008}, "sites": [["Sr", "6c", 0, 0, 0.1392], ["Ca", "3a", 0, 0, 0], ["Pd", "3b", 0, 0, 0.5], ["Pd", "6c", 0, 0, 0.3327], ["Pd", "18h", 0.1662, 0.8338, 0.2508]], "relaxed_in": "r²SCAN", "starting_structure": "a calculated one from the Alexandria database"}, "ground_state": {"method": "r²SCAN", "program": "our DFT code", "energy_above_hull_meV_per_atom": 28, "magnetic_order": "none"}, "notes_on_the_results": {"notes": ["Within 1.5 eV of the Fermi level the density of states, per eV and atom and averaged over about 0.1 eV, is highest (2.63) at the lower end of that range. Within 1.5 eV of the Fermi level it is lowest (0.24) at +0.60 eV."]}, "run_times": {"this_property": ["Our DFT code, r²SCAN single point with density of states, 2 runs (12 atoms, 8×8×8 k-mesh, 14×14×14 k-mesh for the density of states): 45 to 50 s each on 16 vCPUs (AMD EPYC).", "Of these, the runs added for the analysis of the shells (methods run: r²SCAN) used 12 vCPU-minutes.", "Of these, the runs added for the analysis of the Fermi level (methods run: r²SCAN) used 13 vCPU-minutes.", "A calculation may also rest on runs that weren't added for it."]}}